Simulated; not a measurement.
{"formula": "Rb2AlPu3O12", "space_group": "R-3m", "property": "relaxed structure and formation energy", "method": {"name": "r²SCAN", "program": "dft", "known_error": "On compounds of Pa to Cm in our tests, with or without rVV10, it missed over 50 measured formation enthalpies by 0.07 to 0.08 eV per atom and 147 volumes by 2.2% on average."}, "notes": ["A learned potential took the relaxation's first steps, and DFT finished it. No distortion of lower symmetry was looked for, except any that an order of spins or orbitals brings, so the crystal may be unstable against one.", "The values with spin–orbit coupling rest on a further run, with no atom moved and the spins started along c. All the others leave it out. With Pa to Cm we haven't tested the coupling's effect on the formation energy against measurement, and it can differ much between functionals and between programs.", "The hull is built from a list of measured and predicted phases of these elements, in the same method. Most of those were relaxed by a learned potential and then loosely by DFT, which in a few left the potential's cell as it was.", "In our tests the cohesive energies of Th to Cm missed by up to 1 eV per atom.", "The density takes Pu's mass number as 244.", "A label such as O1 counts that element's sites, in the structure's order.", "The formation energy is relative to bcc Rb, fcc Al, distorted δ-Pu (not its usual form, antiferromagnetic in r²SCAN, unlike the real metal) and O₂ molecules.", "Our list of phases has no other structure of this formula, so none was compared.", "A partly filled 5f shell has several states in r²SCAN, and a calculation can end in one that is up to 0.1 eV per atom above the lowest, with another gap and another ranking of the magnetic orders.", "The moments on plutonium are the spins alone, without the orbital moment, which opposes the spin and is usually as large or larger. The real moments on plutonium, and their order, may be quite different, or they may vanish.", "Plutonium has no stable isotope, so this crystal is radioactive.", "With spin–orbit coupling a gap in r²SCAN is usually too narrow, so it needn't be nearer the real one than the gap without.", "r²SCAN can choose the wrong magnetic order, or give one to a crystal that really has none."], "caution": "Some of these results are doubtful; see the notes after them.", "values": {"formation_energy_eV_per_atom": -2.576, "energy_above_hull_meV_per_atom": 89, "cohesive_energy_eV_per_atom": 5.29, "band_gap_eV": 0.89, "gap_is_direct": false, "least_direct_gap_eV": 0.97, "density_g_per_cm3": 6.3, "volume_Å3_per_atom": 16.43, "magnetic_order": "ferromagnetic", "kind_of_order_is_decided_in_this_method": false, "net_moment_μB_per_formula_unit": 5.0, "formation_energy_with_spin_orbit_eV_per_atom": -2.665, "band_gap_with_spin_orbit_eV": 0.62, "dimensions_of_bonding": 3, "is_polar": false, "nearest_neighbours_Å": {"Al–O": 1.89, "Pu–O": 1.9, "Rb–O": 3.22}, "neighbours": {"Rb": "9 O (3 at 3.22, 3 at 3.36 and 3 at 3.37 Å) [9 more O at 3.90 to 3.97 Å]", "Al": "6 O at 1.89 Å [AlO₆ octahedron]", "Pu": "6 O (2 at 1.90 and 4 at 2.11 Å) [PuO₆ octahedron, uneven bonds]", "O1": "1 Al at 1.89 Å, 1 Pu at 1.90 Å and 1 Rb at 3.36 Å", "O2": "2 Pu at 2.11 Å (135° apart) and 2 Rb at 3.22 and 3.37 Å"}, "shortest_distances_of_other_pairs_Å": {"Al–Pu": 3.61, "Pu–Pu": 3.89}, "lowest_mixture_of_other_formulas": [{"formula": "RbPuO4", "space_group": "P2_1/c", "share_of_atoms": 0.667, "formation_energy_eV_per_atom": -2.411, "structure_is_by_analogy": true}, {"formula": "PuO2", "space_group": "Fm-3m", "share_of_atoms": 0.167, "formation_energy_eV_per_atom": -3.581, "structure_is_from": "the Materials Project"}, {"formula": "Al2O3", "space_group": "R-3c", "share_of_atoms": 0.139, "formation_energy_eV_per_atom": -3.308, "structure_is_from": "the Materials Project"}, {"formula": "O2", "space_group": "C2/m", "share_of_atoms": 0.028, "formation_energy_eV_per_atom": -0.028, "structure_is_from": "the Materials Project"}], "energy_above_that_mixture_meV_per_atom": 89}, "structure": {"cell": {"a": 7.775, "c": 16.948}, "sites": [["Rb", "6c", 0, 0, 0.3697], ["Al", "3a", 0, 0, 0], ["Pu", "9d", 0.5, 0, 0.5], ["O", "18h", 0.1169, 0.8831, 0.9382], ["O", "18h", 0.1282, 0.8718, 0.1988]], "relaxed_in": "r²SCAN", "before_relaxation": {"source": "a calculated one from the Alexandria database", "space_group": "R-3m", "cell": {"a": 7.81, "c": 17.253}, "sites": [["Rb", "6c", 0, 0, 0.3695], ["Al", "3a", 0, 0, 0], ["Pu", "9d", 0.5, 0, 0.5], ["O", "18h", 0.1173, 0.8827, 0.9383], ["O", "18h", 0.1277, 0.8723, 0.1979]]}}, "notes_on_the_results": {"notes": ["Through its 6 O, Al shares corners with 6 Pu. Through its 6 O, Pu shares corners with 2 Al and 4 Pu (Pu–O–Pu 135°). That count leaves out Rb.", "The magnetic order is undecided, since an order that lay near or below parallel spins in rougher runs has no final run on this structure.", "A distortion to a lower symmetry strains the crystal by up to 0.8% and shifts atoms by up to 0.10 Å, which is averaged out in the structure that is given. Before that averaging, 2/3 of Pu has 6 O (2 at 1.88, 2 at 2.10 and 2 at 2.19 Å) and 1/3 has 6 O (2 at 1.93 and 4 at 2.03 Å).", "The band gap is indirect, from the zone-boundary point k = (0, 0.5, 1) to Γ. Both edges of the gap belong to the majority spin. The least direct gap within one spin lies at a point near k = (0.17, 0.17, 0). r²SCAN puts the filled 5f levels of plutonium too high and the empty ones too low, so the real gap may be much wider than r²SCAN's, as it was by 1.5 to 2 eV in our tests of three dioxides. Here k is in the reciprocal axes of the conventional cell."]}, "run_times": {"relaxation_and_ground_state": ["The learned potential PET-OMat, first guess at the structure, which DFT may not use (18 atoms): 9 s on 4 vCPUs (Intel Xeon).", "r²SCAN single point, 3 runs (18 atoms): from 26 s (4×4×4 k-mesh, light settings) to 51 s (50 k-points, spin-polarised) on 4 vCPUs (Intel Xeon), summing to 1.9 min.", "r²SCAN single point, 17 runs (spin-polarised): from 18 s (36 atoms, 32 k-points, light settings) to 4.0 min (36 atoms, 75 k-points) on 16 vCPUs (Intel Xeon), summing to 25 min.", "r²SCAN relaxation, 5 runs (spin-polarised): from 87 s (18 atoms, 5×5×5 k-mesh, 7 steps) to 20 min (36 atoms, 36 k-points, 10 steps) on 16 vCPUs (Intel Xeon), summing to 46 min.", "r²SCAN single point with band energies, 3 runs (18 atoms, spin-polarised): from 65 s (48 k-points, bands at 16 k-points) to 2.0 min (135 k-points, bands at 146 k-points) on 16 vCPUs (Intel Xeon), summing to 4.3 min.", "r²SCAN+SOC single point with band energies, 2 runs (18 atoms, 48 k-points): 11 min (bands at 16 k-points) and 33 min (with a search for the band edges over many further k-points) on 16 vCPUs (Intel Xeon).", "Together these used 32 vCPU-hours."]}}